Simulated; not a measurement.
{"formula": "SrAg(HF2)F4", "space_group": "P-1", "property": "spin–orbit splittings at the band edges", "method": {"name": "r²SCAN with spin–orbit coupling", "program": "dft", "known_error": "In our tests on 11 semiconductors with no atom heavier than tellurium, r²SCAN's split-off energies were typically 5% under the measured ones (in Carrier and Wei, arXiv:cond-mat/0403409), while its gaps are usually too narrow, and its spin splittings have had only one test against measurement (Sakano et al., arXiv:1205.3005)."}, "notes": ["The bands, and so the gap, were made self-consistent with spin–orbit coupling, with no atom moved.", "The crystal has an inversion, which with time reversal keeps every level twofold, so no band's spins are split.", "Coordinates of k are in the reciprocal axes of the conventional cell.", "The remaining notes are on the crystal's structure and ground state.", "In our tests on oxides and fluorides of Cu or Ag that is beyond divalent, the gap in r²SCAN was typically 45 to 65% narrower than HSE06's, which may itself be too wide."], "values": {"r²SCAN_gap_without_the_coupling_eV": 2.25, "r²SCAN_gap_with_the_coupling_eV": 2.24, "valence_top_at": "zone-boundary point k = (0.5, 0.5, 0.5)", "conduction_bottom_at": "near k = (0.33, −0.33, 0.58)", "valence_spin_splitting_meV": 0, "valence_spin_splitting_coefficient_α_eV_Å": 0, "conduction_spin_splitting_meV": 0, "conduction_spin_splitting_coefficient_α_eV_Å": 0}, "structure": {"cell": {"a": 4.282, "b": 4.971, "c": 6.055, "alpha": 83.41, "beta": 69.72, "gamma": 89.66}, "sites": [["Ag", "1a", 0, 0, 0], ["Sr", "1h", 0.5, 0.5, 0.5], ["H", "1b", 0, 0, 0.5], ["F", "2i", 0.0187, 0.784, 0.449], ["F", "2i", 0.2587, 0.3312, 0.936], ["F", "2i", 0.3691, 0.8788, 0.7498]], "relaxed_in": "r²SCAN", "starting_structure": "a calculated one from the Alexandria database"}, "ground_state": {"method": "r²SCAN", "program": "dft", "energy_above_hull_meV_per_atom": 12, "magnetic_order": "none"}, "notes_on_the_results": {"notes": ["Without the coupling, neither edge is a threefold level that lies clear of the other bands, so no split-off energy is given.", "The remaining notes are on the crystal's structure and ground state.", "The crystal's relaxation began in space group P1 with 9 atoms in the primitive cell, and ended within 0.03 Å of the higher symmetry of space group P-1."]}, "run_times": {"this_property": ["r²SCAN+SOC single point with band energies (9 atoms, 90 k-points, with a search for the band edges over many further k-points): 22 s on 16 vCPUs (Intel Xeon)."]}}